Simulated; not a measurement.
{"title": "Selective deposition: binding and first reactions of HfCl₄ [hafnium tetrachloride] on bare Cu(111)", "notation": "A star marks what is bound to the surface.", "series": [{"series": "Selective deposition: HfCl₄ [hafnium tetrachloride] on each surface", "what_changes": "the surface"}, {"series": "Selective deposition: each precursor on bare Cu(111)", "what_changes": "the precursor"}], "method": {"slab": "The slab was cut from the bulk crystal, with 4 atomic layers. The lowest 2 are held at the bulk's places. For this record DFT relaxed all but the 32 held atoms of the slab's 64 (Cu₆₄), in a periodic cell of 10.07 by 10.07 Å at 120° (0.88 nm²) that is 25 Å high.", "dft": "Plane-wave PAW DFT, with a cutoff of 510 eV (around which the plane waves fade out), a 4×4 mesh of k-points shifted from Γ by 0.5 and 0.5 of a step, Gaussian smearing of 0.2 eV and a dipole correction. Each gas is one molecule in a box, at the same cutoff. Structures were converged on r²SCAN+rVV10's own forces, to 0.03 eV/Å unless a doubt says otherwise, by our optimiser, in which a learned potential only chooses the next point. Each energy is then a single point with a search for lower electronic states, magnetic ones included. The values in optB88-vdW, rev-vdW-DF2 and RPBE are such single points on r²SCAN+rVV10's structures, and not those methods' own minima or saddles. RPBE has no dispersion term, so can put a state that dispersion binds, as it does a large adsorbed molecule, far too high.", "search_for_poses": "Poses of the whole molecule were proposed by the learned potential PET-MAD-S 1.6.0 and another learned potential, from 208 starts and by brief heating. DFT relaxed 6 of the lowest. The bound state is the lowest that stayed whole, of those and of the reactions' own starts, and a lower one may exist.", "search_for_reactions": "The sorts of reaction were chosen by rule, from the molecule's groups and the face's sites. Each was searched with the potential PET-MAD (PET-MAD-S 1.6, learned from r²SCAN without spin), with D3(BJ) added, from many docked starts at a few sites of each kind and from the lowest poses, by climbing from half-made bonds and by driving them. DFT followed the likeliest paths of the likeliest sorts, going by their tops and by how firmly their products are held. A product is its own path's, and a lower one may lie at another site. A saddle has a negative curvature in DFT, and was followed down on both sides. No barrier was searched for between the gas, the bound state and a path's own start. A lower path, or another reaction altogether, may exist.", "warnings": "The optimiser's points go through the program's interface for dynamics, which can warn of a trajectory's energy whenever the search jumps to an unrelated structure. A real change of electronic state at a given structure shows against its single point, and is then listed as a doubt.", "states": "All of these are r²SCAN+rVV10's, unless a key names another method. An atom's number is its place in the cell, and a bonded neighbour is any atom within about 1.3 times the sum of the covalent radii, which at a saddle can be a mere contact. Energies count from the surface before the step, with any arriving gas far away. An imaginary wavenumber is from DFT's curvature along a direction that the optimiser's model gave, so its size is a lower limit. Where a molecule has no bound empty level, its LUMO is a state of its box. A d band's centre is taken from 10 eV below the Fermi level to 5 eV above. The dipole is the whole cell's, and is positive where its positive end is on top. Lists of vibrations hold the other atoms still, and so can give a smaller imaginary one. Positions are those of the molecule and the atoms that hold it, with the vacuum along +z."}, "known_errors": ["This method's transition states missed our check against measurements: r²SCAN+rVV10 put 18 of 19, mostly of small molecules on silicon and metals, lower against the gas than experiments do, and was off by 0.38 eV on average (76% of their mean size, or 3.7 decades in a rate at 250 °C), and rev-vdW-DF2 by 0.30 eV (59%). A second check judged r²SCAN+rVV10's mean errors by pass marks that we fixed beforehand. Its measurements are mostly of small molecules, and its desorptions mostly of weakly bound ones, near 200 K. The 55 free-energy barriers to desorption from metals were 22% off, mostly too high, which passes, but is no better than guessing one value for all (rev-vdW-DF2 was 30% off, mostly too low, and misses). Without Au and Ag r²SCAN+rVV10's error is 32%, which would miss. The 31 on bare oxides and graphite were 18% off, which passes (rev-vdW-DF2 was 29% off, and misses). The 20 prefactors of desorption were 1.5 decades off, mostly too high, which only just passes, but is no better than guessing one value for all. The 16 free-energy barriers to a first reaction on metals were 26% off, mostly too low, which misses (rev-vdW-DF2 was 26% off, mostly too low, and misses). The 14 free-energy barriers to a layer's decomposition on metals were 51% off, mostly too high, which misses, and is no better than guessing one value for all (rev-vdW-DF2 was 50% off, and misses). The worst was four times too high, in a perfect layer that left its fragments no free site, and 3 more layers gave no value. The 10 chances that a precursor reacts at a collision were 4.2 decades off, too high in 8, which misses, and is no better than guessing one value for all (rev-vdW-DF2 was 4.0 decades off, too high in 8, and misses). About half of those references are our estimates from the dose that saturates a face, whereas the calculation is for its best site. The 12 chances that H₂ or CH₄ reacts at a collision with a metal were 1.6 decades off, too high in 12, which passes (rev-vdW-DF2 was 1.0 decades off, too high in 10, and passes). The 43 full layers' densities were 27% off, which misses. On metals the outcome was right for 42 of 43 molecules that react on heating, and 18 of 27 that leave whole, which misses. Another 5 of its slowest cases hadn't ended. No rate was checked for a precursor of Mo, Ru or Hf, on a native oxide, or for any precursor on a layer.", "In r²SCAN+rVV10, 39 bound states moved by 0.02 eV on average (1% of the binding), and by 0.2 eV at most. The tops of 34 fastest reactions moved by 0.11 eV (11% of the barrier): four were lower by 0.1 to 0.5 eV, and three were higher, the worst by 0.8 and 1.2 eV. Once a slower reaction's top fell by 0.5 eV, which made it the fastest. Both searches share their potentials and their rules for sites, so they can miss the same path.", "Outside the rates, energies are electronic ones, extrapolated to no smearing, with no zero-point, thermal or entropy terms and no spin–orbit coupling. They hold for this slab and coverage, and the slab's size wasn't varied for this case.", "The face is one ideal slab, without steps, defects or impurities other than any that its description names, and it carries one such molecule in each cell.", "These are calculated steps on ideal slabs, and no forecast of whether or where a film grows, even where the methods agree. A rule that we built on such steps called 22 of 50 published cases of selective deposition rightly (44%), where always saying “no selectivity” gets 25."], "binding": {"value": {"quantity": "adsorption energy, which is negative where it binds. With its sign turned it's the barrier to desorption, if none lies in the way of adsorption", "eV": {"r²SCAN+rVV10": -1.24, "optB88-vdW": -0.78, "rev-vdW-DF2": -0.72, "RPBE": 0.86}, "agreement": "The slab's 3 methods with dispersion agree on the sign, and span 0.52 eV, or 42% of r²SCAN+rVV10's value. RPBE, without dispersion, has the opposite sign to r²SCAN+rVV10."}, "relaxed_poses_above_the_lowest_in_r²SCAN+rVV10_eV": "0.00, 0.00, 0.00, 0.02, 0.03, 0.05. These are the relaxations' own energies, before any search for a lower magnetic state.", "held_by": "4 bonds between its Hf and the face's Cu and 3 bonds between its Cl and the face's Cu", "shortest_distances_Å": {"its Hf to the face's Cu": 2.51, "its Cl to the face's Cu": 2.43}, "its_most_stretched_bond": "Hf–Cl, by 8%", "states": {"the surface alone": {"bonded_neighbours_Å": {"Cu49": "9 Cu at 2.50 to 2.52", "Cu53": "9 Cu at 2.50 to 2.52"}, "bader_charges_e": {"Cu49": -0.03, "Cu53": -0.03}, "work_function_eV": 4.93, "d_band_centres_from_the_fermi_level_eV": {"Cu49": -2.64, "Cu53": -2.64}, "dipole_e_Å": 0.0}, "the free molecule": {"bonded_neighbours_Å": {"Hf65": "Cl69 2.30, Cl66 2.30, Cl68 2.30, Cl67 2.30", "Cl66": "Hf65 2.30"}, "bader_charges_e": {"Hf65": 2.39, "Cl66": -0.6}, "homo_lumo_gap_eV": {"r²SCAN+rVV10": 5.88}}, "the bound molecule": {"bonded_neighbours_Å": {"Cu49": "Cl66 2.43, 9 Cu at 2.52 to 2.58, Hf65 3.20", "Cu53": "9 Cu at 2.42 to 2.59, Hf65 2.51", "Hf65": "Cl67 2.33, Cl68 2.44, Cl66 2.47, Cl69 2.48, Cu53 2.51, Cu52 3.03, Cu49 3.20, Cu56 3.22", "Cl66": "Cu49 2.43, Hf65 2.47"}, "bader_charges_e": {"Cu49": 0.11, "Cu53": -0.4, "Hf65": 2.2, "Cl66": -0.62, "sum over the atoms from the gas": -0.3}, "work_function_eV": 5.24, "dipole_e_Å": -0.14}}, "vibrations": {"method": "r²SCAN+rVV10, harmonic, with imaginary wavenumbers written as negative", "moving_atoms": "Cl4Hf", "zero_point_energy_less_the_reactants_eV": 0.0, "wavenumbers_per_cm": [361, 294, 261, 252, 162, 153, 151, 123, 102, 81, 77, 39, 31, 26, 23]}, "positions_Å": "Cu49 -0.01 5.84 12.22; Cu52 1.24 3.62 12.21; Cu53 2.52 5.85 11.99; Cu56 3.78 3.64 12.22; Hf65 2.25 5.40 14.45; Cl66 0.00 6.42 14.59; Cl67 3.18 7.05 15.81; Cl68 1.08 3.27 14.66; Cl69 4.32 4.03 14.57"}, "reactions": [{"sort": "scission of its Hf–Cl bond", "equation": "HfCl₄ → HfCl₃* + Cl*", "reacting_bonds": {"where_the_path's_search_began": "with only the ligand brought to a Cu atom bonded to nine Cu", "bonds_to_break": ["Hf65–Cl67"], "pairs_that_the_search_drew_together": ["Cl67–Cu49"]}, "outcome": "One saddle was found on the path.", "values": [{"quantity": "barrier, from the bound molecule to the highest saddle", "eV": {"r²SCAN+rVV10": 0.13, "optB88-vdW": 0.08, "rev-vdW-DF2": 0.08, "RPBE": -0.05}, "agreement": "The slab's 3 methods with dispersion span 0.05 eV, or 38% of r²SCAN+rVV10's value. RPBE, without dispersion, has the opposite sign to r²SCAN+rVV10."}, {"quantity": "energy of the highest saddle, from the reactants apart", "eV": {"r²SCAN+rVV10": -1.11, "optB88-vdW": -0.7, "rev-vdW-DF2": -0.64, "RPBE": 0.81}, "agreement": "The slab's 3 methods with dispersion agree on the sign, and span 0.47 eV, or 42% of r²SCAN+rVV10's value. RPBE, without dispersion, has the opposite sign to r²SCAN+rVV10."}, {"quantity": "reaction energy with all the products on the surface, from the reactants apart", "eV": {"r²SCAN+rVV10": -1.19, "optB88-vdW": -0.77, "rev-vdW-DF2": -0.71, "RPBE": 0.69}, "agreement": "The slab's 3 methods with dispersion agree on the sign, and span 0.48 eV, or 40% of r²SCAN+rVV10's value. RPBE, without dispersion, has the opposite sign to r²SCAN+rVV10."}], "notes": ["In the potential, 1 of the 45 paths that were found reached the product with no saddle."], "states": [{"state": "the path's start", "is": "a minimum", "energy_eV": -1.19, "lengths_Å": {"Hf65–Cl67": 2.5, "Cl67–Cu49": 2.34}, "bonded_neighbours_Å": {"Cu49": "Cl67 2.34, 9 Cu at 2.51 to 2.59, Hf65 3.21", "Hf65": "Cl69 2.33, Cl66 2.33, Cl68 2.50, Cl67 2.50, Cu61 2.78, Cu50 2.81, Cu62 3.17, Cu49 3.21", "Cl67": "Cu49 2.34, Hf65 2.50"}, "bader_charges_e": {"Cu49": 0.12, "Hf65": 2.25, "Cl67": -0.62, "sum over the atoms from the gas": -0.19}, "work_function_eV": 5.49, "dipole_e_Å": -0.27, "other_bonds_since_the_reactants": "Cu49–Hf65, Cu50–Hf65, Cu61–Hf65, Cu62–Hf65 and Cu62–Cl68 formed"}, {"state": "the saddle", "is": "a saddle", "energy_eV": -1.11, "lengths_Å": {"Hf65–Cl67": 2.95, "Cl67–Cu49": 2.35}, "imaginary_wavenumber_per_cm": 50, "bonded_neighbours_Å": {"Cu49": "Cl67 2.35, 9 Cu at 2.46 to 2.60, Hf65 2.87", "Hf65": "Cl66 2.32, Cl69 2.32, Cl68 2.39, Cl67 2.95, Cu61 2.77, Cu50 2.78, Cu49 2.87", "Cl67": "Cu49 2.35, Cu52 2.52, Cu53 2.53, Hf65 2.95"}, "bader_charges_e": {"Cu49": 0.01, "Hf65": 2.2, "Cl67": -0.59, "sum over the atoms from the gas": -0.21}, "work_function_eV": 5.28, "dipole_e_Å": -0.16, "other_bonds_since_the_reactants": "Cu50–Hf65, Cu52–Cl67, Cu53–Cl67, Cu61–Hf65 and Cu62–Cl68 formed"}, {"state": "the path's end", "is": "a minimum", "energy_eV": -1.19, "lengths_Å": {"Hf65–Cl67": 3.98, "Cl67–Cu49": 2.38}, "bonded_neighbours_Å": {"Cu49": "Cl67 2.38, 9 Cu at 2.46 to 2.63, Hf65 3.27", "Hf65": "Cl66 2.32, Cl69 2.32, Cl68 2.33, Cu61 2.72, Cu50 2.72, Cu62 3.02, Cu49 3.27", "Cl67": "Cu52 2.34, Cu53 2.34, Cu49 2.38"}, "bader_charges_e": {"Cu49": 0.1, "Hf65": 2.16, "Cl67": -0.54, "sum over the atoms from the gas": -0.21}, "work_function_eV": 5.24, "dipole_e_Å": -0.14, "other_bonds_since_the_reactants": "Cu49–Hf65, Cu50–Hf65, Cu52–Cl67, Cu53–Cl67, Cu61–Hf65 and Cu62–Hf65 formed"}], "vibrations_at_its_top": {"method": "r²SCAN+rVV10, harmonic, with imaginary wavenumbers written as negative", "moving_atoms": "Cl4Hf", "zero_point_energy_less_the_reactants_eV": -0.01, "wavenumbers_per_cm": [367, 362, 309, 210, 138, 126, 120, 93, 89, 64, 41, 33, 28, 19, -46]}, "positions_Å": {"the saddle": "Cu49 -0.06 5.85 12.15; Cu50 -1.25 8.00 12.08; Cu52 1.24 3.61 12.18; Cu53 2.53 5.84 12.18; Cu61 -2.52 5.81 12.07; Cu62 -3.77 7.99 12.27; Hf65 -1.50 6.66 14.50; Cl66 -2.04 4.71 15.63; Cl67 1.04 5.20 14.12; Cl68 -3.55 7.85 14.81; Cl69 -0.08 8.11 15.63", "the path's end": "Cu49 -0.07 5.85 12.23; Cu50 -1.28 8.00 12.10; Cu52 1.25 3.58 12.18; Cu53 2.56 5.84 12.18; Cu61 -2.53 5.83 12.10; Cu62 -3.78 8.00 12.19; Hf65 -2.11 7.03 14.51; Cl66 -2.23 4.93 15.49; Cl67 1.31 5.06 14.00; Cl68 -4.07 8.16 15.08; Cl69 -0.35 8.19 15.48"}}], "rates": {"about": "Rates are by transition-state theory, from each named method's energies on r²SCAN+rVV10's structures, with a value for each temperature. The spread is the range of the methods' logarithms. rev-vdW-DF2 and optB88-vdW are close kin, so their agreement shows little. Gases are ideal, with their translation, rigid rotation, symmetry number and spin. Calculated vibrations are r²SCAN+rVV10's harmonic ones, of the whole molecule and of the surface's light atoms that it engages. A small imaginary one counts as real, and any under 50 cm⁻¹ is raised to that. Every site is taken to cover 0.2 nm², to match the calculated one, to ignore its neighbours and to trap each molecule that strikes it while it's empty. Desorption follows from that by detailed balance. “At once” marks a constant over kT/h, about 10¹³ s⁻¹, where this theory fails and no spread is given. A reaction's rate is how fast an unreacted site is converted for good, if that were its only reaction. A product can fall back until its by-product leaves, or until a further step uses it up, which is assumed to take a second. Only the time that a site spends unreacted is counted, so a rate can exceed that step's. The rate includes the wait for a molecule, so it can't exceed the collisions, and methods that all reach that limit may still differ on the barrier. Tunnelling, other conformers and a weakly bound molecule's free gliding are left out, so the spread isn't the whole error. These are single steps on an ideal face, and not rates of growth.", "celsius": [150, 250, 350, 450], "gas_pressure_Pa": 10, "log10_collisions_with_a_site_per_second": [4.2, 4.1, 4.1, 4.0], "the_whole_molecule": {"vibrations": "calculated", "entropy_of_adsorption_J_per_mol_K_at_250_C_and_1_bar": -166, "desorption": {"log10_prefactor_per_second_at_250_C": 16.5, "arrhenius_activation_energy_eV_at_250_C": {"r²SCAN+rVV10": 1.13, "rev-vdW-DF2": 0.61, "optB88-vdW": 0.67}, "log10_rate_constant_per_second": {"r²SCAN+rVV10": [3.0, 5.6, 7.4, 8.6], "rev-vdW-DF2": [9.2, 10.6, 11.6, 12.2], "optB88-vdW": [8.5, 10.1, 11.1, 11.8], "spread": [6.2, 5.0, 4.2, 3.6]}}, "log10_share_of_sites_taken_if_it_did_not_react": {"r²SCAN+rVV10": [0.0, -1.5, -3.3, -4.6], "rev-vdW-DF2": [-5.1, -6.5, -7.5, -8.2], "optB88-vdW": [-4.3, -5.9, -7.0, -7.8], "spread": [5.1, 5.0, 4.2, 3.6]}}, "reactions": [{"equation": "HfCl₄ → HfCl₃* + Cl*", "note": "By r²SCAN+rVV10 at 150 °C its product mostly falls back, so its rate rests on the assumed further step, and would be higher if that is quicker, as when its parts move apart on the metal or one of them desorbs.", "vibrations": "calculated", "over_its_transition_state_from_the_bound_molecule": {"log10_prefactor_per_second_at_250_C": 12.8, "arrhenius_activation_energy_eV_at_250_C": {"r²SCAN+rVV10": 0.13, "rev-vdW-DF2": 0.08, "optB88-vdW": 0.08}, "log10_rate_constant_per_second": {"r²SCAN+rVV10": [11.3, 11.6, 11.8, 11.9], "rev-vdW-DF2": [11.8, 12.0, 12.1, 12.2], "optB88-vdW": [11.9, 12.1, 12.2, 12.3], "spread": [0.6, 0.5, 0.4, 0.4]}}, "log10_reverse_rate_constant_per_second": {"r²SCAN+rVV10": [11.3, 11.4, 11.6, 11.7], "rev-vdW-DF2": [11.4, 11.6, 11.7, 11.8], "optB88-vdW": [11.5, 11.6, 11.7, 11.8], "spread": [0.2, 0.2, 0.1, 0.1]}, "log10_rate_of_first_reaching_its_product_per_site_per_second": {"r²SCAN+rVV10": [4.2, 4.1, 4.1, 4.0], "rev-vdW-DF2": [4.2, 4.1, 4.0, 3.7], "optB88-vdW": [4.2, 4.1, 4.0, 3.9], "spread": [0.0, 0.0, 0.1, 0.3]}, "log10_rate_per_site_per_second": {"r²SCAN+rVV10": [0.0, -1.4, -3.1, -4.3], "rev-vdW-DF2": [-4.6, -6.1, -7.0, -7.7], "optB88-vdW": [-3.9, -5.5, -6.5, -7.3], "spread": [4.6, 4.7, 3.9, 3.4]}}]}, "run_times": ["placing of the adsorbate's starts, by geometry alone: 1 s on 4 vCPUs (AMD EPYC).", "relaxations with a learned potential, and not DFT, 2 runs (69 atoms): 2 to 22 s each on one shared H100.", "anneals by molecular dynamics, and relaxations with a learned potential, and not DFT, 2 runs (69 atoms): 38 to 46 s each on one shared H100.", "search for poses with the learned potential PET-MAD-S 1.6.0 and D3 (69 atoms): 611 s on 16 vCPUs (Intel Xeon).", "r²SCAN+rVV10 relaxation, with the learned potential PET-MAD choosing the steps, 8 runs (64 to 69 atoms): 83 to 362 s each on 16 vCPUs (AMD EPYC).", "r²SCAN+rVV10 single point, with a search for lower electronic states, 6 runs (64 to 69 atoms): 488 to 1,193 s each on 16 vCPUs (AMD EPYC).", "r²SCAN+rVV10 relaxation of a molecule in the DFT code, with the learned potential PET-MAD choosing the steps (5 atoms): 25 s on 8 vCPUs (AMD EPYC).", "r²SCAN+rVV10 single point of a molecule in the DFT code, with a search for lower electronic states (5 atoms): 30 s on 8 vCPUs (AMD EPYC).", "search for the step's paths with the learned potential PET-MAD and D3(BJ) (69 atoms): 1,607 s on 16 vCPUs (Intel Xeon).", "r²SCAN+rVV10 search for saddles and their ends in the DFT code, with the learned potential PET-MAD choosing the steps (69 atoms): 3,028 s on 16 vCPUs (AMD EPYC).", "rev-vdW-DF2 single point of a molecule in the DFT code, with a search for lower electronic states (5 atoms): 24 s on 8 vCPUs (AMD EPYC).", "optB88-vdW single point of a molecule in the DFT code, with a search for lower electronic states (5 atoms): 24 s on 8 vCPUs (AMD EPYC).", "RPBE single point of a molecule in the DFT code, with a search for lower electronic states (5 atoms): 12 s on 8 vCPUs (AMD EPYC).", "rev-vdW-DF2 single point, with a search for lower electronic states, 2 runs (64 to 69 atoms): 218 to 377 s each on 16 vCPUs (AMD EPYC).", "optB88-vdW single point, with a search for lower electronic states, 2 runs (64 to 69 atoms): 267 to 362 s each on 16 vCPUs (AMD EPYC).", "RPBE single point, with a search for lower electronic states, 2 runs (64 to 69 atoms): 198 to 341 s each on 16 vCPUs (AMD EPYC).", "rev-vdW-DF2 single points on 3 structures in the DFT code, with a search for lower electronic states (69 atoms): 1,352 s on 16 vCPUs (AMD EPYC).", "optB88-vdW single points on 3 structures in the DFT code, with a search for lower electronic states (69 atoms): 1,254 s on 16 vCPUs (AMD EPYC).", "RPBE single points on 3 structures in the DFT code, with a search for lower electronic states (69 atoms): 887 s on 16 vCPUs (AMD EPYC).", "r²SCAN+rVV10 force constants by finite differences in the DFT code, 3 runs (69 atoms): 1,045 to 1,692 s each on 16 vCPUs (AMD EPYC).", "r²SCAN+rVV10 force constants by finite differences in the DFT code (5 atoms): 136 s on 8 vCPUs (Intel Xeon)."]}